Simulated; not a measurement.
{"formula": "Ca3Y3MgS8", "space_group": "R-3m", "property": "relaxed structure and formation energy", "method": {"name": "r²SCAN", "program": "dft", "known_error": "On compounds other than oxides and halides in our tests, it missed measured formation enthalpies by 0.06 eV per atom and volumes by 1.6% on average. Its competing phases and elements may have used any of our builds. Put on one zero, their energies agreed within 0.13 meV per atom in nine of ten, but about one magnetic run in fifty ended in another state."}, "notes": ["A learned potential took the relaxation's first steps, and DFT finished it. No distortion of lower symmetry was looked for, except any that an order of spins or orbitals brings, so the crystal may be unstable against one.", "The hull is built from a list of measured and predicted phases of these elements, in the same method. Most of those were relaxed by a learned potential and then loosely by DFT, which in a few left the potential's cell as it was.", "In our tests the cohesive energies of 22 transition metals missed by 0.4 eV per atom on average, and a compound carries its elements' errors in proportion.", "The states at the Fermi level are averaged over about 0.1 eV.", "A label such as S1 counts that element's sites, in the structure's order.", "Our list of phases has no other structure of this formula, so none was compared."], "structure": {"cell": {"a": 7.829, "c": 19.513}, "sites": [["Ca", "9d", 0.5, 0, 0.5], ["Y", "9e", 0.5, 0, 0], ["Mg", "3a", 0, 0, 0], ["S", "6c", 0, 0, 0.252], ["S", "18h", 0.1614, 0.8386, 0.0772]], "relaxed_in": "r²SCAN", "before_relaxation": {"source": "a calculated one from the Alexandria database", "space_group": "R-3m", "cell": {"a": 7.849, "c": 19.616}, "sites": [["Ca", "9d", 0.5, 0, 0.5], ["Y", "9e", 0.5, 0, 0], ["Mg", "3a", 0, 0, 0], ["S", "6c", 0, 0, 0.252], ["S", "18h", 0.1615, 0.8385, 0.0772]]}}, "values": {"formation_energy_eV_per_atom": -2.294, "energy_above_hull_meV_per_atom": 29, "cohesive_energy_eV_per_atom": 5.22, "band_gap_eV": 0.0, "states_at_fermi_level_per_eV_per_atom": 0.2, "unenhanced_sommerfeld_coefficient_mJ_per_K2_per_mol_of_atoms": 0.46, "density_g_per_cm3": 3.21, "volume_Å3_per_atom": 23.02, "magnetic_order": "none", "dimensions_of_bonding": 3, "is_polar": false, "nearest_neighbours_Å": {"Mg–S": 2.66, "Y–S": 2.75, "Ca–S": 2.81}, "neighbours": {"Ca": "6 S (2 at 2.81 and 4 at 2.83 Å) [CaS₆ octahedron, angles 84 to 96°]", "Y": "6 S (4 at 2.75 and 2 at 2.76 Å) [YS₆ octahedron, angles 85 to 95°]", "Mg": "6 S at 2.66 Å [MgS₆ octahedron]", "S1": "3 Y at 2.76 Å and 3 Ca at 2.81 Å", "S2": "1 Mg at 2.66 Å, 2 Y at 2.75 Å and 2 Ca at 2.83 Å"}, "shortest_distances_of_other_pairs_Å": {"Ca–Ca": 3.91, "Y–Y": 3.91, "Y–Mg": 3.91, "Ca–Y": 3.96, "Ca–Mg": 3.96}, "lowest_mixture_of_other_formulas": [{"formula": "Y3S4", "space_group": "C2/m", "share_of_atoms": 0.467, "formation_energy_eV_per_atom": -2.388, "structure_is_by_analogy": true}, {"formula": "CaS", "space_group": "Fm-3m", "share_of_atoms": 0.4, "formation_energy_eV_per_atom": -2.461, "structure_is_from": "the Materials Project"}, {"formula": "MgS", "space_group": "Fm-3m", "share_of_atoms": 0.133, "formation_energy_eV_per_atom": -1.677, "structure_is_from": "the Materials Project"}], "energy_above_that_mixture_meV_per_atom": 29}, "notes_on_the_results": {"notes": ["Through its 6 S, Ca shares edges with 4 Ca, 4 Y and 2 Mg, and corners with 6 Y. Through its 6 S, Y shares edges with 4 Ca, 4 Y and 2 Mg, and corners with 6 Ca. Through its 6 S, Mg shares edges with 6 Ca and 6 Y.", "The formation energy is relative to fcc Ca, hcp Y (ferromagnetic in r²SCAN, unlike the real metal; the moments lower that metal by about 40 meV per Y atom), hcp Mg and orthorhombic S₈.", "No lower state came from starting with parallel spins.", "Its Fermi level lies about 0.6 eV above a gap of about 2.0 eV, with 1 electron between them for every 15 atoms."]}, "run_times": {"relaxation_and_ground_state": ["The learned potential PET-MAD, first guess at the structure, which DFT may not use (15 atoms): 11 s on 4 vCPUs (AMD EPYC).", "r²SCAN single point, 4 runs (15 atoms): from 11 s (3×3×3 k-mesh, spin-polarised) to 18 s (98 k-points, spin-polarised, light settings) on 4 vCPUs (AMD EPYC), summing to 56 s.", "r²SCAN single point (15 atoms, 320 k-points): 8 s on 16 vCPUs (AMD EPYC).", "r²SCAN relaxation (15 atoms, 5×5×5 k-mesh, 5 steps): 9 s on 16 vCPUs (AMD EPYC).", "r²SCAN single point with band energies (15 atoms, 5×5×5 k-mesh, bands at 90 k-points): 14 s on 16 vCPUs (AMD EPYC).", "Together these used 13 vCPU-minutes."]}}